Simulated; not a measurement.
{"formula": "Ca2AuAl", "space_group": "Amm2", "property": "plasma frequency and Fermi velocity", "method": {"name": "r²SCAN", "program": "The DFT code and BoltzTraP2 26.3.1", "known_error": "In our tests on 28 metals, its plasma frequencies missed the measured ones by 13% in the median and were mostly too high, most of all in the magnets Fe and FeSn, at 1.7 and 2.6 times the measured."}, "notes": ["BoltzTraP2 interpolated the bands from 763 irreducible k-points. The sums over the Fermi surface are at 300 K, without spin–orbit coupling. The plasma frequency is Drude's, unscreened. All electrons are taken to have one mean free path λ, which isn't calculated. Correlations that make electrons heavier are left out."], "values": {"plasma_frequency_eV": 4.75, "rms_fermi_velocity_1e5_m_per_s": 5.67, "resistivity_times_mean_free_path_1e-16_ohm_m2": 13.2, "lowest_plasma_frequency_eV": 3.28, "highest_plasma_frequency_eV": 5.78, "resistivity_times_mean_free_path_along_best_axis_1e-16_ohm_m2": 9.61, "resistivity_times_mean_free_path_along_worst_axis_1e-16_ohm_m2": 23.1}, "structure": {"cell": {"a": 4.437, "b": 4.381, "c": 11.039}, "sites": [["Ca", "2a", 0, 0, 0], ["Ca", "2b", 0.5, 0, 0.2933], ["Au", "2a", 0, 0, 0.7077], ["Al", "2b", 0.5, 0, 0.5891]], "relaxed_in": "r²SCAN", "starting_structure": "a calculated one from the Alexandria database"}, "ground_state": {"method": "r²SCAN", "program": "dft", "energy_above_hull_meV_per_atom": 64, "magnetic_order": "none"}, "notes_on_the_results": {"notes": ["The plasma frequency is 5.78 eV along a, 4.85 along b and 3.28 along c, with a root mean square of 4.75. On their own k-mesh, these sums have 0.72 states per eV and atom at the Fermi level.", "The resistivity times λ is 9.61 × 10⁻¹⁶ Ω m² along a, 12.5 along b and 23.1 along c, with a harmonic mean of 13.2."]}, "run_times": {"this_property": ["r²SCAN single point with band energies, 4 runs (4 atoms, 420 k-points): from 18 s (bands at 335 k-points) to 33 s (bands at 320 k-points) on 4 vCPUs (AMD EPYC), summing to 99 s.", "r²SCAN single point with band energies (4 atoms, 420 k-points, bands at 763 k-points): 11 s on 16 vCPUs (AMD EPYC).", "BoltzTraP2, band interpolation and Boltzmann transport, 3 runs (4 atoms, 4 bands): from 6 s (335 irreducible k-points) to 7 s (763 irreducible k-points) on 4 vCPUs (AMD EPYC), summing to 20 s.", "Together these used 11 vCPU-minutes."]}}